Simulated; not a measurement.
{"formula": "Au2InGa2", "space_group": "P2_1/m", "property": "electric field gradients and quadrupole couplings", "method": {"name": "r²SCAN", "program": "dft", "known_error": "These runs use's own PAW data, which differ from the ground state's."}, "notes": ["The gradients are for atoms at rest. Vzz is the tensor's principal value of largest size. A coupling is the size of eQVzz/h, for the isotope's tabulated quadrupole moment Q (Stone, IAEA, INDC(NDS)-0833, 2021). A site's number counts its element's sites in the structure's order.", "Spin–orbit coupling is left out, which can move the gradients at and beside Au and In. In our tests it moved some heavy elements' by next to nothing, and Bi's in Bi₂Se₃ by over half."], "caution": "Some of these results are doubtful; see the notes after them.", "values": {"sites": {"Au1": {"Vzz_1e21_V_per_m2": 17.9, "asymmetry": 0.27, "Vzz_axis": "at 65° to its shortest bond (to Ga)", "isotope": "197Au", "quadrupole_coupling_size_MHz": 237, "highest_NQR_line_MHz": 120}, "Au2": {"Vzz_1e21_V_per_m2": 15.5, "asymmetry": 0.63, "Vzz_axis": "at 74° to its shortest bond (to Ga)", "isotope": "197Au", "quadrupole_coupling_size_MHz": 205, "highest_NQR_line_MHz": 109}, "In": {"Vzz_1e21_V_per_m2": 5.94, "asymmetry": 0.34, "isotope": "115In", "quadrupole_coupling_size_MHz": 111, "highest_NQR_line_MHz": 18.3}, "Ga1": {"Vzz_1e21_V_per_m2": 6.06, "asymmetry": 0.14, "isotope": "69Ga", "quadrupole_coupling_size_MHz": 25.1, "highest_NQR_line_MHz": 12.6}, "Ga2": {"Vzz_1e21_V_per_m2": 6.98, "asymmetry": 0.45, "isotope": "69Ga", "quadrupole_coupling_size_MHz": 28.9, "highest_NQR_line_MHz": 14.9}}}, "structure": {"cell": {"a": 5.139, "b": 4.393, "c": 8.918, "beta": 92.5}, "sites": [["Au", "2e", 0.1738, 0.25, 0.0389], ["Au", "2e", 0.2763, 0.25, 0.6385], ["In", "2e", 0.669, 0.25, 0.1676], ["Ga", "2e", 0.7841, 0.25, 0.5117], ["Ga", "2e", 0.7682, 0.25, 0.8018]], "relaxed_in": "r²SCAN", "starting_structure": "a calculated one from the Alexandria database"}, "ground_state": {"method": "r²SCAN", "program": "dft", "energy_above_hull_meV_per_atom": 91, "magnetic_order": "none"}, "notes_on_the_results": {"notes": ["By Löwdin's projections in the DFT code, Au1's d orbitals hold 9.61 electrons, and dxy + dx²−y² − (dxz + dyz)/2 − dz² is −0.05, with z along the axis of Vzz; Au2's d orbitals hold 9.57 electrons, and dxy + dx²−y² − (dxz + dyz)/2 − dz² is −0.05, with z along the axis of Vzz. These counts move charge from anions to cations, so they compare only between sites with like neighbours, and to about 0.03 electron. A positive imbalance makes Vzz more positive, but uneven p orbitals, which aren't counted, often outweigh it.", "The gradient at Au1 and Au2 is less sure than the known error says. Those of linear gold(I) were 11 to 38% too small, and those of square-planar gold(III) up to 1.9 mm/s off, most of all where the measured one is near zero.", "At In, Ga1 and Ga2, a coarser mesh of k-points may change the gradient by up to a quarter, or by 0.04 × 10²¹ V/m² where it is small.", "The remaining notes are on the crystal's structure and ground state.", "The crystal lies 91 meV per atom above another structure of this formula, one from the Materials Project in space group P6_3/mmc."]}, "run_times": {"this_property": ["r²SCAN single point with electric field gradients (10 atoms, 2,002 k-points): 65 s on 16 vCPUs (Intel Xeon).", "r²SCAN single point with electric field gradients on a coarser k-mesh as a check (10 atoms, 900 k-points): 49 s on 4 vCPUs (Intel Xeon).", "r²SCAN single point (10 atoms, 448 k-points): 34 s on 16 vCPUs (Intel Xeon).", "Together these used 30 vCPU-minutes."]}}